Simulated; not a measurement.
{"formula": "MgSn3Br8", "space_group": "C222", "property": "band gap", "method": {"name": "HSE06, without phonons or spin–orbit coupling, but for the values that name the coupling", "program": "dft", "known_error": "In our tests on 31 oxides and halides of Zn, Cd, Ga, In, Ge, Sn or Sb, HSE06's gap was nearly always narrower than the measured one, by 0.55 eV on average."}, "notes": ["The change that spin–orbit coupling makes to the gap is from HSE06 made self-consistent with it.", "Coordinates of k are in the reciprocal axes of the conventional cell."], "structure": {"cell": {"a": 8.204, "b": 11.652, "c": 8.368}, "sites": [["Mg", "2a", 0, 0, 0], ["Sn", "2d", 0, 0, 0.5], ["Sn", "4k", 0.25, 0.25, 0.2461], ["Br", "4g", 0, 0.2305, 0], ["Br", "4h", 0, 0.2566, 0.5], ["Br", "8l", 0.2357, -0.0037, 0.2262]], "relaxed_in": "r²SCAN+rVV10", "starting_structure": "a calculated one from the Alexandria database"}, "values": {"band_gap_eV": 1.78, "gap_type": "indirect, but nearly direct", "valence_top_at": "Γ", "conduction_bottom_at": "zone-boundary point k = (0, 1, 0)", "least_direct_gap_eV": 1.8, "least_direct_gap_at": "Γ", "band_gap_with_spin_orbit_eV": 1.64, "least_direct_gap_with_spin_orbit_eV": 1.65}, "ground_state": {"method": "r²SCAN+rVV10", "program": "dft", "energy_above_hull_meV_per_atom": 58, "band_gap_eV": 1.44, "band_gap_with_spin_orbit_eV": 1.31, "magnetic_order": "none"}, "run_times": {"this_property": ["HSE06 single point with band energies, 2 runs (12 atoms): 16 s (48 k-points, bands at 1 k-point) and 33 s (8 k-points, bands at 2 k-points) on 16 vCPUs.", "HSE06+SOC single point with band energies (12 atoms, 8 k-points, bands at 2 k-points): 1.8 min on 16 vCPUs (Intel Xeon).", "Together these used 41 vCPU-minutes."]}}